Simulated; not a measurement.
{"formula": "Sr2MgSb2", "space_group": "Cmc2_1", "property": "self-trapping of a carrier as a small polaron", "of": {"carrier": "hole"}, "method": {"name": "r²SCAN+rVV10 supercell at one k-point, searched from several distortions in PBEsol, with the carrier's self-interaction avoided by taking its energy from an orbital of the distorted, neutral cell and its forces from a run with a twentieth of it", "program": "VASP 6.6.1, with our DFT code for the permittivities", "known_error": "In 34 cases in oxides and halides, of which only three were free holes, it agreed with measurement on whether a carrier traps itself."}, "notes": ["A starting distortion around a single atom was calculated for Sb, and for no other element.", "Only a few of the crystal's bonds and sites were distorted, so a trap elsewhere isn't ruled out.", "The values leave out spin–orbit coupling.", "The remaining notes are on the crystal's structure and ground state.", "Without spin–orbit coupling, a narrow gap in r²SCAN+rVV10 of a compound of Sb, Te, Hg or Tl can be too wide as well as too narrow.", "With spin–orbit coupling a gap in r²SCAN+rVV10 is usually too narrow, so it needn't be nearer the real one than the gap without."], "structure": {"cell": {"a": 4.766, "b": 17.834, "c": 7.938}, "sites": [["Sr", "4a", 0, 0.0293, 0], ["Sr", "4a", 0, 0.2027, 0.3264], ["Mg", "4a", 0, 0.4051, 0.1545], ["Sb", "4a", 0, 0.1713, 0.7423], ["Sb", "4a", 0, 0.4364, 0.7891]], "relaxed_in": "r²SCAN+rVV10", "starting_structure": "a calculated one, made by putting other elements into a structure from the Materials Project or the Crystallography Open Database and relaxing it with the learned potential PET-OMat"}, "values": {"trapping_energy_eV": 0.0}, "ground_state": {"method": "r²SCAN+rVV10", "program": "our DFT code", "energy_above_hull_meV_per_atom": 0, "magnetic_order": "none"}, "notes_on_the_results": {"notes": ["The supercell has 50 atoms, and its images lie 12.2 Å apart. In that cell, at one mean-value k-point, away from Γ, VASP relaxed two starting distortions with PBEsol, in which none bound the hole, and then the likeliest of them with r²SCAN+rVV10. In r²SCAN+rVV10, at that k-point, the undistorted cell's highest filled orbital is 87% on Sb and 10% on Sr, counting only what lies within spheres about the atoms.", "No self-trapped hole was found. From the likeliest starting structure it spread too far to count as localised in both functionals, even when the forces that it exerts on the atoms were artificially increased. So the trapping energy is given as 0. A large polaron, wider than the cell, isn't ruled out."]}, "run_times": {"this_property": ["Our DFT code, r²SCAN single point, 2 runs (10 atoms): 13 s (36 k-points) and 25 s (144 k-points) on 4 vCPUs (AMD EPYC).", "Our DFT code, r²SCAN single point with band energies, 3 runs (10 atoms, 36 k-points): from 17 s (bands at 11 k-points) to 43 s (bands at 62 k-points) on 4 vCPUs (AMD EPYC), summing to 80 s.", "Our DFT code, r²SCAN DFPT Γ-point phonons, permittivity and Born charges with their ground state (10 atoms, 80 k-points, 270-point k-mesh for the density and further k-points of its own for the field's response): 3.3 min on 16 vCPUs (Intel Xeon).", "pydefect, finite-size charge corrections: 4 s on 4 vCPUs (Intel Xeon)."]}}